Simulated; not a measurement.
{"formula": "CaNiCuAl", "space_group": "R3m", "property": "Bader charges", "method": {"name": "r²SCAN, with Bader's analysis of the density", "program": "our DFT code", "known_error": "In our tests on over 100 crystals, our DFT code's and VASP's mean charges of an element differed by 0.01 e in the median, and by about 0.3 e at most, in perchlorates, where our DFT code's match a calculation with all the electrons."}, "notes": ["A Bader charge is not an oxidation state: in a salt it's usually smaller, and in an alloy it also counts how the atoms share the space.", "Our own script averages the atoms' charges, and gives any maximum of the density on a bond between two like atoms of a non-metal or metalloid to those atoms.", "Electrons between the atoms, as in an electride, count as an atom's unless the density has a maximum there."], "structure": {"cell": {"a": 4.166, "c": 14.863}, "sites": [["Ca", "3a", 0, 0, 0], ["Ni", "3a", 0, 0, 0.188], ["Cu", "3a", 0, 0, 0.8093], ["Al", "3a", 0, 0, 0.506]], "relaxed_in": "r²SCAN", "starting_structure": "a calculated one from the Alexandria database"}, "values": {"mean_charges_e": {"Ca": 1.39, "Ni": -1.58, "Cu": -1.19, "Al": 1.39}, "mean_basin_volumes_Å3": {"Ca": 15.2, "Ni": 24.4, "Cu": 22.7, "Al": 12.2}}, "ground_state": {"method": "r²SCAN", "program": "our DFT code", "energy_above_hull_meV_per_atom": 70, "magnetic_order": "none"}, "run_times": {"this_property": ["Our DFT code, r²SCAN single point with Bader charges (4 atoms, 3,125 k-points): 43 s on 4 vCPUs (AMD EPYC)."]}}